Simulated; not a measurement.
{"formula": "CoP4O12", "space_group": "C2/c", "property": "Bader charges", "method": {"name": "r²SCAN+U (U = 2.3 eV on Co), with Bader's analysis of the density", "program": "our DFT code", "known_error": "In our tests on over 100 crystals, our DFT code's and VASP's mean charges of an element differed by 0.01 e in the median, and by about 0.3 e at most, in perchlorates, where our DFT code's match a calculation with all the electrons."}, "notes": ["Sites are numbered by element in the order of the structure's list, and are given only where an element's atoms differ by 0.05 e or more.", "A Bader charge is not an oxidation state: in a salt it's usually smaller, and in an alloy it also counts how the atoms share the space.", "Our own script averages the atoms' charges, and gives any maximum of the density on a bond between two like atoms of a non-metal or metalloid to those atoms.", "The remaining notes are on the crystal's structure and ground state.", "In our tests on oxides, the gap in r²SCAN with a U missed measured ones by 0.5 eV on average, and was about as often too wide as too narrow.", "r²SCAN+U can choose the wrong magnetic order, or give one to a crystal that really has none."], "caution": "The crystal's structure or ground state is in some doubt; see the notes after the results.", "values": {"mean_charges_e": {"Co": 1.91, "P": 3.87, "O": -1.45}, "charges_of_unlike_sites_e": {"O1": -1.55, "O2": -1.59, "O3": -1.15, "O4": -1.49, "O5": -1.46, "O6": -1.44, "O7": -1.58}, "mean_basin_volumes_Å3": {"Co": 7.4, "P": 2.9, "O": 15.7}}, "structure": {"cell": {"a": 9.259, "b": 13.801, "c": 6.895, "beta": 109.65}, "sites": [["Co", "4e", 0, 0.1386, 0.25], ["P", "8f", 0.0643, 0.3424, 0.0835], ["P", "8f", 0.1388, 0.0734, 0.6954], ["O", "4e", 0, 0.392, 0.25], ["O", "4e", 0, 0.8802, 0.25], ["O", "8f", -0.0524, 0.3671, 0.8756], ["O", "8f", 0.1224, 0.0334, 0.1708], ["O", "8f", 0.1069, 0.2394, 0.1427], ["O", "8f", 0.1554, 0.1312, 0.5194], ["O", "8f", 0.2152, 0.403, 0.1086]], "relaxed_in": "r²SCAN+U (U = 2.3 eV on Co)", "starting_structure": "a calculated one from the Materials Project"}, "ground_state": {"method": "r²SCAN+U", "program": "our DFT code", "energy_above_hull_meV_per_atom": 80, "magnetic_order": "antiferromagnetic", "kind_of_order_is_decided_in_this_method": false}, "notes_on_the_results": {"notes": ["The remaining notes are on the crystal's structure and ground state.", "The crystal's relaxation moved far from the starting structure.", "In its magnetic order, a distortion shifts atoms by up to 0.01 Å, which is averaged out in the structure that is given."]}, "run_times": {"this_property": ["Our DFT code, r²SCAN+U single point with Bader charges (68 atoms, 48 k-points, spin-polarised): 6.4 min on 16 vCPUs (Intel Xeon)."]}}